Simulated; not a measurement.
{"formula": "Ba2NiRhBi4", "space_group": "Amm2", "property": "electric field gradients and quadrupole couplings", "method": {"name": "r²SCAN+rVV10", "program": "our DFT code", "known_error": "In our tests on 74 crystals, 83 quadrupole couplings of various elements lay typically 10% from the measured ones, and within 25% four times in five, though small ones can be far off."}, "notes": ["The gradients are for atoms at rest. Vzz is the tensor's principal value of largest size. A coupling is the size of eQVzz/h, for the isotope's tabulated quadrupole moment Q (Stone, IAEA, INDC(NDS)-0833, 2021, and for Bi arXiv:2503.19488). A site's number counts its element's sites in the structure's order. The gradients are calculated with harder PAW data than usual, which can change the gradients at elements other than Bi by about a tenth.", "Spin–orbit coupling is left out, which can move the gradients at and beside Bi. In our tests it moved some heavy elements' by next to nothing, and Bi's in Bi₂Se₃ by over half.", "The gradient at Ni is less sure than the known error says. In our repeats of gradients over 0.3 × 10²¹ V/m² that passed our other checks, our DFT code's and VASP's sizes differed by over a quarter at 17 of 48 sites of Ni and 12 of 44 of Ir, against 4% of all others."], "caution": "Some of these results are doubtful; see the notes after them.", "structure": {"cell": {"a": 4.988, "b": 4.949, "c": 18.788}, "sites": [["Ba", "2a", 0, 0, 0], ["Ba", "2b", 0.5, 0, 0.2129], ["Ni", "2a", 0, 0, 0.7971], ["Rh", "2b", 0.5, 0, 0.4162], ["Bi", "2a", 0, 0, 0.3553], ["Bi", "2a", 0, 0, 0.66], ["Bi", "2b", 0.5, 0, 0.5577], ["Bi", "2b", 0.5, 0, 0.8534]], "relaxed_in": "r²SCAN+rVV10", "starting_structure": "a calculated one from the Open Quantum Materials Database"}, "values": {"sites": {"Ba1": {"Vzz_1e21_V_per_m2": 1.63, "asymmetry": 0.87, "isotope": "137Ba", "quadrupole_coupling_size_MHz": 9.31, "highest_NQR_line_MHz": 5.21}, "Ba2": {"Vzz_1e21_V_per_m2": -1.16, "asymmetry": 0.0, "isotope": "137Ba", "quadrupole_coupling_size_MHz": 6.63, "highest_NQR_line_MHz": 3.32}, "Ni": {"Vzz_1e21_V_per_m2": 0.92, "asymmetry": 0.61, "isotope": "61Ni", "quadrupole_coupling_size_MHz": 3.6, "highest_NQR_line_MHz": 1.91}, "Rh": {"Vzz_1e21_V_per_m2": -0.26, "asymmetry": 0.06}, "Bi1": {"Vzz_1e21_V_per_m2": -33.7, "asymmetry": 0.29, "Vzz_axis": "along c", "isotope": "209Bi", "quadrupole_coupling_size_MHz": 344, "highest_NQR_line_MHz": 56.9}, "Bi2": {"Vzz_1e21_V_per_m2": -57.7, "asymmetry": 0.76, "Vzz_axis": "along b", "isotope": "209Bi", "quadrupole_coupling_size_MHz": 588, "highest_NQR_line_MHz": 93.3}, "Bi3": {"Vzz_1e21_V_per_m2": -62.3, "asymmetry": 0.78, "Vzz_axis": "along b", "isotope": "209Bi", "quadrupole_coupling_size_MHz": 636, "highest_NQR_line_MHz": 101}, "Bi4": {"Vzz_1e21_V_per_m2": -34.3, "asymmetry": 0.21, "Vzz_axis": "along c", "isotope": "209Bi", "quadrupole_coupling_size_MHz": 350, "highest_NQR_line_MHz": 58.1}}}, "ground_state": {"method": "r²SCAN+rVV10", "program": "our DFT code", "energy_above_hull_meV_per_atom": 26, "magnetic_order": "none"}, "notes_on_the_results": {"notes": ["By Löwdin's projections, Bi2's p orbital along the axis of Vzz holds 1.35 electrons, and the two across it 1.06 each on average; Bi3's p orbital along the axis of Vzz holds 1.33 electrons, and the two across it 1.01 each on average; Bi4's p orbital along the axis of Vzz holds 1.24 electrons, and the two across it 1.05 each on average. These counts move charge from anions to cations, so they compare only between sites with like neighbours, and to about 0.03 electron. In our tests such counts followed large changes of a gradient, but not always those of about 10%.", "At Ba1, Ba2, Ni and Rh, a coarser mesh of k-points may change the gradient by up to a quarter, or by 0.04 × 10²¹ V/m² where it is small.", "Where the asymmetry is near 1, Vzz's sign and axis say little."]}, "run_times": {"this_property": ["Our DFT code, r²SCAN+rVV10 single point with electric field gradients, 2 runs (8 atoms, 800 eV cutoff): 1.9 min (800 k-points) and 3.2 min (1,944 k-points) on 16 vCPUs (AMD EPYC).", "Our DFT code, r²SCAN+rVV10 single point (8 atoms, 400 k-points): 26 s on 16 vCPUs (AMD EPYC).", "Together these used 89 vCPU-minutes."]}}